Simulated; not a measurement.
{"formula": "K2CdCr2O8·2H2O", "space_group": "P-1", "property": "band gap", "method": {"name": "HSE06, without phonons or spin–orbit coupling, but for the values that name the coupling", "program": "dft", "known_error": "We have no test on chromates, and in our tests on 35 oxides of other early transition metals with wide gaps, HSE06 lay 1.0 eV above the measured edge of absorption on average."}, "notes": ["The chromate ion also absorbs light below this gap, by an excitation within the ion, so the gap is no edge of absorption.", "Coordinates of k are in the reciprocal axes of the conventional cell."], "structure": {"cell": {"a": 5.906, "b": 6.417, "c": 7.573, "alpha": 109.42, "beta": 96.54, "gamma": 109.66}, "sites": [["K", "2i", 0.3532, 0.7043, 0.241], ["Cd", "1a", 0, 0, 0], ["Cr", "2i", 0.3234, 0.6531, 0.7595], ["O", "2i", 0.0681, 0.9727, 0.2895], ["O", "2i", 0.1101, 0.6805, 0.8799], ["O", "2i", 0.2395, 0.366, 0.6202], ["O", "2i", 0.355, 0.8118, 0.6314], ["O", "2i", 0.4103, 0.26, 0.0829], ["H", "2i", 0.0621, 0.1474, 0.6832], ["H", "2i", 0.1254, 0.1276, 0.4016]], "relaxed_in": "r²SCAN", "starting_structure": "a calculated one from the Open Quantum Materials Database"}, "values": {"band_gap_eV": 4.14, "gap_type": "indirect", "valence_top_at": "zone-boundary point k = (0, 0.5, −0.5)", "conduction_bottom_at": "zone-boundary point k = (0.5, −0.5, 0)", "least_direct_gap_eV": 4.3, "least_direct_gap_at": "zone-boundary point k = (0, 0.5, −0.5)", "band_gap_with_spin_orbit_eV": 4.13}, "ground_state": {"method": "r²SCAN", "program": "dft", "energy_above_hull_meV_per_atom": 0, "band_gap_eV": 3.01, "magnetic_order": "none"}, "notes_on_the_results": {"notes": ["The gap with spin–orbit coupling is HSE06's, less the 0.01 eV that the coupling takes from the gap in r²SCAN on this structure."]}, "run_times": {"this_property": ["HSE06 single point with band energies (19 atoms, 24 k-points, bands at 5 k-points): 24 s on 16 vCPUs (AMD EPYC).", "r²SCAN+SOC single point with band energies (19 atoms, 48 k-points, with a search for the band edges over many further k-points): 14 s on 16 vCPUs (AMD EPYC).", "Together these used 10 vCPU-minutes.", "Of these, the runs added for a study of the band edges with spin–orbit coupling (methods run: r²SCAN+SOC) used 3.7 vCPU-minutes.", "A calculation may also rest on runs that weren't added for it."]}}